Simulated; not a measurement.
{"material": "amorphous Ga₀.₈Nb₀.₂O₁.₇ on 4H-SiC", "family": "amorphous insulators on GaN and silicon carbide", "design": {"channel": "4H-SiC", "host": "Ga", "guest": "Nb", "share": 0.2, "nitrogen": 0}, "what": "one periodic stack of amorphous Ga₀.₈Nb₀.₂O₁.₇ and 4H-SiC(0001), with two interfaces", "formula": "Ga32Nb8C120H24O80Si120", "method": "Quenched from the melt with the learned potential PET-MAD, and partly relaxed in r²SCAN with the channel's inner planes held. The barriers use this stack's line-up, HSE06 edges for the channel, and dielectric-dependent PBE0 edges for the vibrating glass. The channel is two mirrored halves, whose backs are capped with hydrogen and face each other across a gap.", "check_against_measurements": {"summary": "Barriers for holes were compared with 18 photoemission values from three groups, mostly of simple oxides on GaN. A change of insulator within one group's values was 0.63 eV off, against 1.03 eV for predicting no change, but among the metal oxides alone it was hardly better than predicting no change. Barriers for electrons failed the same check (1.6 eV off, no better than no change), and oxynitrides, the interface's own dipole and the other properties are unchecked.", "properties": {"barrier for holes": {"bar": "missed, with an error in a change of 0.63 eV, where 0.5 was allowed and predicting no change gives 1.03", "least_change_taken_as_resolved": "0.65 eV"}}, "failed": {"barrier for electrons": "an error in a change of 1.63 eV, against a bar of 0.50 and 1.60 for predicting no change"}}, "known_limit": "Against 12 measured cases on GaN and SiC, ten of this method's conduction edges were within about 0.8 eV, as often high as low. MgO's was about 3 eV too low, and that of an oxide of Al and Ti 1.5 eV too high. So a change in the barrier for electrons between insulators was no better than predicting none.", "caveats": ["By our own rule, a cell is partly crystallised if its cations' strongest Bragg peak is over half a perfect crystal's. Glassy ones have 0.15 to 0.4 of it, and some lie between.", "The hybrid's gaps of these glasses can miss those of real films by about 2 eV either way. Silica's is 9.9 eV against a measured 8.9 (Afanas'ev and Stesmans, 2000), and MgO's barriers on GaN are 2.3 eV for holes and 0.1 for electrons, against a measured 1.2 and 2.8 (Supardan and colleagues, 2019)."], "quench_ps": 14.4, "partly_crystallised": false, "strongest_bragg_peak_of_the_cations": 0.22, "barriers_ev": {"electrons": -0.591, "holes": 2.859}, "r2scan_gap_at_one_k_point_ev": 1.841, "largest_force_left_ev_angstrom": 0.067, "structure_from_learned_potential": {"lattice_angstrom": [[9.228, 5.328, 0.0], [-9.228, 5.328, 0.0], [0.0, 0.0, 45.362]], "sites_fractional": [["Si", 0.9976, 0.4961, 0.6042], ["Si", 0.1654, 0.8366, 0.6051], ["Si", 0.9997, 0.0015, 0.6039], ["Si", 0.1671, 0.3352, 0.6047], ["Si", 0.3311, 0.6698, 0.6042], ["Si", 0.3314, 0.1689, 0.605], ["Si", 0.4975, 0.5021, 0.6032], ["Si", 0.6647, 0.8355, 0.6057], ["Si", 0.4965, 0.999, 0.6047], ["Si", 0.6659, 0.3338, 0.6026], ["Si", 0.8303, 0.6657, 0.6046], ["Si", 0.829, 0.1645, 0.6047], ["C", 0.1629, 0.6673, 0.591], ["C", 0.3316, 0.0019, 0.5908], ["C", 0.1663, 0.1691, 0.5902], ["C", 0.3314, 0.5025, 0.5902], ["C", 0.4981, 0.8337, 0.5903], ["C", 0.4984, 0.3344, 0.5904], ["C", 0.6652, 0.6686, 0.5907], ["C", 0.832, 0.0002, 0.5908], ["C", 0.6636, 0.1655, 0.5901], ["C", 0.8337, 0.5005, 0.59], ["C", 0.9981, 0.833, 0.5909], ["C", 0.9983, 0.3307, 0.5906], ["Si", 0.1658, 0.6669, 0.549], ["Si", 0.3331, 0.0004, 0.5491], ["Si", 0.1665, 0.1672, 0.5488], ["Si", 0.333, 0.5007, 0.5487], ["Si", 0.4997, 0.8332, 0.549], ["Si", 0.4994, 0.3331, 0.5487], ["Si", 0.6664, 0.6674, 0.549], ["Si", 0.833, 0.0001, 0.5491], ["Si", 0.666, 0.1661, 0.5487], ["Si", 0.8338, 0.5003, 0.5486], ["Si", 0.9997, 0.8331, 0.549], ["Si", 0.9997, 0.3324, 0.5489], ["C", 0.1667, 0.5, 0.5349], ["C", 0.3333, 0.8333, 0.5349], ["C", 0.1667, 1.0, 0.5349], ["C", 0.3333, 0.3333, 0.5349], ["C", 0.5, 0.6667, 0.5349], ["C", 0.5, 0.1667, 0.5349], ["C", 0.6667, 0.5, 0.5349], ["C", 0.8333, 0.8333, 0.5349], ["C", 0.6667, 1.0, 0.5349], ["C", 0.8333, 0.3333, 0.5349], ["C", 0.0, 0.6667, 0.5349], ["C", 0.0, 0.1667, 0.5349], ["Si", 0.1667, 0.5, 0.4931], ["Si", 0.3333, 0.8333, 0.4931], ["Si", 0.1667, 1.0, 0.4931], ["Si", 0.3333, 0.3333, 0.4931], ["Si", 0.5, 0.6667, 0.4931], ["Si", 0.5, 0.1667, 0.4931], ["Si", 0.6667, 0.5, 0.4931], ["Si", 0.8333, 0.8333, 0.4931], ["Si", 0.6667, 1.0, 0.4931], ["Si", 0.8333, 0.3333, 0.4931], ["Si", 0.0, 0.6667, 0.4931], ["Si", 0.0, 0.1667, 0.4931], ["C", 0.1667, 0.6667, 0.4792], ["C", 0.3333, 0.0, 0.4792], ["C", 0.1667, 0.1667, 0.4792], ["C", 0.3333, 0.5, 0.4792], ["C", 0.5, 0.8333, 0.4792], ["C", 0.5, 0.3333, 0.4792], ["C", 0.6667, 0.6667, 0.4792], ["C", 0.8333, 0.0, 0.4792], ["C", 0.6667, 0.1667, 0.4792], ["C", 0.8333, 0.5, 0.4792], ["C", 0.0, 0.8333, 0.4792], ["C", 0.0, 0.3333, 0.4792], ["Si", 0.1667, 0.6667, 0.4376], ["Si", 0.3333, 0.0, 0.4376], ["Si", 0.1667, 0.1667, 0.4376], ["Si", 0.3333, 0.5, 0.4376], ["Si", 0.5, 0.8333, 0.4376], ["Si", 0.5, 0.3333, 0.4376], ["Si", 0.6667, 0.6667, 0.4376], ["Si", 0.8333, 0.0, 0.4376], ["Si", 0.6667, 0.1667, 0.4376], ["Si", 0.8333, 0.5, 0.4376], ["Si", 0.0, 0.8333, 0.4376], ["Si", 0.0, 0.3333, 0.4376], ["C", 1.0, 0.5, 0.4239], ["C", 0.1667, 0.8333, 0.4239], ["C", 0.0, 0.0, 0.4239], ["C", 0.1667, 0.3333, 0.4239], ["C", 0.3333, 0.6667, 0.4239], ["C", 0.3333, 0.1667, 0.4239], ["C", 0.5, 0.5, 0.4239], ["C", 0.6667, 0.8333, 0.4239], ["C", 0.5, 1.0, 0.4239], ["C", 0.6667, 0.3333, 0.4239], ["C", 0.8333, 0.6667, 0.4239], ["C", 0.8333, 0.1667, 0.4239], ["Si", 1.0, 0.5, 0.3821], ["Si", 0.1667, 0.8333, 0.3821], ["Si", 0.0, 0.0, 0.3821], ["Si", 0.1667, 0.3333, 0.3821], ["Si", 0.3333, 0.6667, 0.3821], ["Si", 0.3333, 0.1667, 0.3821], ["Si", 0.5, 0.5, 0.3821], ["Si", 0.6667, 0.8333, 0.3821], ["Si", 0.5, 1.0, 0.3821], ["Si", 0.6667, 0.3333, 0.3821], ["Si", 0.8333, 0.6667, 0.3821], ["Si", 0.8333, 0.1667, 0.3821], ["C", 0.1667, 0.6667, 0.3682], ["C", 0.3333, 0.0, 0.3682], ["C", 0.1667, 0.1667, 0.3682], ["C", 0.3333, 0.5, 0.3682], ["C", 0.5, 0.8333, 0.3682], ["C", 0.5, 0.3333, 0.3682], ["C", 0.6667, 0.6667, 0.3682], ["C", 0.8333, 0.0, 0.3682], ["C", 0.6667, 0.1667, 0.3682], ["C", 0.8333, 0.5, 0.3682], ["C", 0.0, 0.8333, 0.3682], ["C", 0.0, 0.3333, 0.3682], ["H", 0.1667, 0.6667, 0.3446], ["H", 0.3333, 0.0, 0.3446], ["H", 0.1667, 0.1667, 0.3446], ["H", 0.3333, 0.5, 0.3446], ["H", 0.5, 0.8333, 0.3446], ["H", 0.5, 0.3333, 0.3446], ["H", 0.6667, 0.6667, 0.3446], ["H", 0.8333, 0.0, 0.3446], ["H", 0.6667, 0.1667, 0.3446], ["H", 0.8333, 0.5, 0.3446], ["H", 0.0, 0.8333, 0.3446], ["H", 0.0, 0.3333, 0.3446], ["Si", 0.9951, 0.4984, 0.001], ["Si", 0.1623, 0.8322, 0.9995], ["Si", 0.9965, 0.0036, 0.9982], ["Si", 0.1655, 0.333, 0.0003], ["Si", 0.3322, 0.6651, 0.9996], ["Si", 0.3281, 0.1677, 0.0006], ["Si", 0.4994, 0.5019, 0.0011], ["Si", 0.6634, 0.8319, 0.999], ["Si", 0.4922, 0.9967, 0.9986], ["Si", 0.6603, 0.3307, 0.0004], ["Si", 0.835, 0.6663, 0.998], ["Si", 0.8277, 0.1665, 0.9993], ["C", 0.1642, 0.6662, 0.0132], ["C", 0.3287, 0.9998, 0.0135], ["C", 0.1622, 0.1658, 0.0141], ["C", 0.331, 0.4996, 0.0142], ["C", 0.4974, 0.8329, 0.0133], ["C", 0.4956, 0.3327, 0.0139], ["C", 0.6682, 0.6681, 0.0133], ["C", 0.8301, 0.0009, 0.0128], ["C", 0.6615, 0.1634, 0.0134], ["C", 0.8291, 0.4985, 0.0143], ["C", 0.9982, 0.8365, 0.0127], ["C", 0.9966, 0.3315, 0.0133], ["Si", 0.1664, 0.6669, 0.0552], ["Si", 0.3325, 0.9998, 0.0553], ["Si", 0.1656, 0.166, 0.0555], ["Si", 0.3329, 0.5001, 0.0556], ["Si", 0.4998, 0.8335, 0.055], ["Si", 0.4994, 0.3332, 0.0556], ["Si", 0.6675, 0.6672, 0.055], ["Si", 0.8328, 0.0002, 0.055], ["Si", 0.6658, 0.1656, 0.0552], ["Si", 0.8325, 0.5, 0.0554], ["Si", 0.9997, 0.8342, 0.0548], ["Si", 0.9991, 0.3327, 0.0553], ["C", 0.1667, 0.5, 0.0693], ["C", 0.3333, 0.8333, 0.0693], ["C", 0.1667, 1.0, 0.0693], ["C", 0.3333, 0.3333, 0.0693], ["C", 0.5, 0.6667, 0.0693], ["C", 0.5, 0.1667, 0.0693], ["C", 0.6667, 0.5, 0.0693], ["C", 0.8333, 0.8333, 0.0693], ["C", 0.6667, 1.0, 0.0693], ["C", 0.8333, 0.3333, 0.0693], ["C", 0.0, 0.6667, 0.0693], ["C", 0.0, 0.1667, 0.0693], ["Si", 0.1667, 0.5, 0.111], ["Si", 0.3333, 0.8333, 0.111], ["Si", 0.1667, 1.0, 0.111], ["Si", 0.3333, 0.3333, 0.111], ["Si", 0.5, 0.6667, 0.111], ["Si", 0.5, 0.1667, 0.111], ["Si", 0.6667, 0.5, 0.111], ["Si", 0.8333, 0.8333, 0.111], ["Si", 0.6667, 1.0, 0.111], ["Si", 0.8333, 0.3333, 0.111], ["Si", 0.0, 0.6667, 0.111], ["Si", 0.0, 0.1667, 0.111], ["C", 0.1667, 0.6667, 0.1249], ["C", 0.3333, 0.0, 0.1249], ["C", 0.1667, 0.1667, 0.1249], ["C", 0.3333, 0.5, 0.1249], ["C", 0.5, 0.8333, 0.1249], ["C", 0.5, 0.3333, 0.1249], ["C", 0.6667, 0.6667, 0.1249], ["C", 0.8333, 0.0, 0.1249], ["C", 0.6667, 0.1667, 0.1249], ["C", 0.8333, 0.5, 0.1249], ["C", 0.0, 0.8333, 0.1249], ["C", 0.0, 0.3333, 0.1249], ["Si", 0.1667, 0.6667, 0.1665], ["Si", 0.3333, 0.0, 0.1665], ["Si", 0.1667, 0.1667, 0.1665], ["Si", 0.3333, 0.5, 0.1665], ["Si", 0.5, 0.8333, 0.1665], ["Si", 0.5, 0.3333, 0.1665], ["Si", 0.6667, 0.6667, 0.1665], ["Si", 0.8333, 0.0, 0.1665], ["Si", 0.6667, 0.1667, 0.1665], ["Si", 0.8333, 0.5, 0.1665], ["Si", 0.0, 0.8333, 0.1665], ["Si", 0.0, 0.3333, 0.1665], ["C", 1.0, 0.5, 0.1803], ["C", 0.1667, 0.8333, 0.1803], ["C", 0.0, 0.0, 0.1803], ["C", 0.1667, 0.3333, 0.1803], ["C", 0.3333, 0.6667, 0.1803], ["C", 0.3333, 0.1667, 0.1803], ["C", 0.5, 0.5, 0.1803], ["C", 0.6667, 0.8333, 0.1803], ["C", 0.5, 1.0, 0.1803], ["C", 0.6667, 0.3333, 0.1803], ["C", 0.8333, 0.6667, 0.1803], ["C", 0.8333, 0.1667, 0.1803], ["Si", 1.0, 0.5, 0.222], ["Si", 0.1667, 0.8333, 0.222], ["Si", 0.0, 0.0, 0.222], ["Si", 0.1667, 0.3333, 0.222], ["Si", 0.3333, 0.6667, 0.222], ["Si", 0.3333, 0.1667, 0.222], ["Si", 0.5, 0.5, 0.222], ["Si", 0.6667, 0.8333, 0.222], ["Si", 0.5, 1.0, 0.222], ["Si", 0.6667, 0.3333, 0.222], ["Si", 0.8333, 0.6667, 0.222], ["Si", 0.8333, 0.1667, 0.222], ["C", 0.1667, 0.6667, 0.2359], ["C", 0.3333, 0.0, 0.2359], ["C", 0.1667, 0.1667, 0.2359], ["C", 0.3333, 0.5, 0.2359], ["C", 0.5, 0.8333, 0.2359], ["C", 0.5, 0.3333, 0.2359], ["C", 0.6667, 0.6667, 0.2359], ["C", 0.8333, 0.0, 0.2359], ["C", 0.6667, 0.1667, 0.2359], ["C", 0.8333, 0.5, 0.2359], ["C", 0.0, 0.8333, 0.2359], ["C", 0.0, 0.3333, 0.2359], ["H", 0.1667, 0.6667, 0.2595], ["H", 0.3333, 0.0, 0.2595], ["H", 0.1667, 0.1667, 0.2595], ["H", 0.3333, 0.5, 0.2595], ["H", 0.5, 0.8333, 0.2595], ["H", 0.5, 0.3333, 0.2595], ["H", 0.6667, 0.6667, 0.2595], ["H", 0.8333, 0.0, 0.2595], ["H", 0.6667, 0.1667, 0.2595], ["H", 0.8333, 0.5, 0.2595], ["H", 0.0, 0.8333, 0.2595], ["H", 0.0, 0.3333, 0.2595], ["O", 0.6285, 0.074, 0.7467], ["Ga", 0.1849, 0.5028, 0.6639], ["O", 0.16, 0.6325, 0.6877], ["Ga", 0.2459, 0.689, 0.7743], ["O", 0.3464, 0.8774, 0.7517], ["O", 0.3479, 0.3674, 0.8164], ["O", 0.6552, 0.8906, 0.7966], ["O", 0.0294, 0.6991, 0.7382], ["O", 0.7533, 0.9754, 0.701], ["O", 0.2213, 0.492, 0.8652], ["O", 0.9936, 0.4698, 0.6406], ["O", 0.1947, 0.0612, 0.9126], ["O", 0.9771, 0.0674, 0.8008], ["O", 0.3133, 0.163, 0.9639], ["Ga", 0.9751, 0.7739, 0.7705], ["O", 0.1932, 0.5583, 0.7432], ["O", 0.544, 0.748, 0.8551], ["Ga", 0.3013, 0.8164, 0.6674], ["O", 0.6645, 0.8447, 0.6413], ["Ga", 0.8061, 0.0702, 0.8098], ["O", 0.8368, 0.4705, 0.9173], ["O", 0.0278, 0.3646, 0.8159], ["O", 0.9494, 0.5026, 0.8623], ["O", 0.3354, 0.3862, 0.9147], ["O", 0.3282, 0.9194, 0.9118], ["Ga", 0.7458, 0.6013, 0.8191], ["Ga", 0.8096, 0.8402, 0.7114], ["O", 0.6358, 0.3988, 0.7536], ["O", 0.5983, 0.5754, 0.794], ["Nb", 0.8344, 0.1773, 0.7205], ["O", 0.8093, 0.1613, 0.6407], ["O", 0.6679, 0.8373, 0.9629], ["Ga", 0.0738, 0.1046, 0.7645], ["O", 0.5036, 0.5104, 0.9654], ["O", 0.7255, 0.1954, 0.7975], ["O", 0.4938, 0.4989, 0.6396], ["Nb", 0.4778, 0.5774, 0.9283], ["O", 0.9863, 0.7518, 0.9015], ["O", 0.3439, 0.6444, 0.801], ["Ga", 0.6612, 0.5586, 0.6628], ["O", 0.0195, 0.2002, 0.911], ["O", 0.4703, 0.8606, 0.689], ["O", 0.4908, 0.9867, 0.6406], ["O", 0.6473, 0.6401, 0.9082], ["O", 0.4356, 0.7076, 0.9112], ["O", 0.176, 0.8536, 0.6415], ["Nb", 0.1801, 0.3644, 0.8348], ["Ga", 0.5058, 0.9004, 0.7278], ["Ga", 0.6951, 0.7785, 0.8773], ["O", 0.4522, 0.1915, 0.7863], ["O", 0.8208, 0.6558, 0.6403], ["Ga", 0.8141, 0.9924, 0.9432], ["O", 0.2479, 0.2654, 0.764], ["O", 0.69, 0.1677, 0.689], ["O", 0.8597, 0.9206, 0.8562], ["O", 0.6822, 0.345, 0.6389], ["O", 0.3404, 0.6589, 0.9638], ["O", 0.7702, 0.957, 0.9042], ["Ga", 0.8389, 0.5741, 0.8851], ["O", 0.3169, 0.4838, 0.6893], ["Ga", 0.9908, 0.6538, 0.9386], ["O", 0.4652, 0.9864, 0.9629], ["Ga", 0.6377, 0.7391, 0.7712], ["Ga", 0.6049, 0.4776, 0.7206], ["O", 0.1701, 0.3235, 0.9645], ["Nb", 0.8144, 0.3384, 0.6664], ["O", 0.8879, 0.365, 0.7431], ["O", 0.1643, 0.8291, 0.9625], ["O", 0.8112, 0.1467, 0.8479], ["O", 0.2598, 0.94, 0.6937], ["O", 0.6529, 0.3187, 0.9648], ["O", 0.9672, 0.3125, 0.6935], ["Ga", 0.2328, 0.855, 0.8258], ["Ga", 0.9978, 0.9505, 0.83], ["O", 0.8217, 0.1694, 0.9613], ["Ga", 0.3175, 0.0132, 0.9446], ["Ga", 0.323, 0.7617, 0.9322], ["Ga", 0.1404, 0.5948, 0.8787], ["O", 0.0155, 0.0057, 0.6396], ["O", 0.8063, 0.469, 0.8061], ["Ga", 0.4872, 0.7919, 0.8226], ["O", 0.8099, 0.7897, 0.7513], ["O", 0.9421, 0.1208, 0.7425], ["Ga", 0.5217, 0.0631, 0.7825], ["O", 0.1176, 0.9613, 0.7579], ["O", 0.7412, 0.6201, 0.8584], ["Nb", 0.8193, 0.3367, 0.8381], ["O", 0.1281, 0.7458, 0.7937], ["O", 0.0879, 0.1884, 0.8542], ["O", 0.5113, 0.7394, 0.7419], ["O", 0.9893, 0.9007, 0.6965], ["Ga", 0.3527, 0.5558, 0.7269], ["O", 0.9006, 0.7779, 0.8068], ["O", 0.3143, 0.671, 0.6404], ["Ga", 0.195, 0.8844, 0.7309], ["Ga", 0.025, 0.5397, 0.7187], ["Nb", 0.1768, 0.2152, 0.9309], ["Ga", 0.6399, 0.9774, 0.6643], ["Ga", 0.8134, 0.3426, 0.9466], ["O", 0.8498, 0.4809, 0.6933], ["Ga", 0.9106, 0.0925, 0.8774], ["O", 0.6891, 0.6526, 0.6989], ["O", 0.8562, 0.6692, 0.9628], ["O", 0.5357, 0.386, 0.6852], ["Nb", 0.1395, 0.0093, 0.6708], ["O", 0.2216, 0.7743, 0.8619], ["O", 0.4296, 0.9355, 0.814], ["Ga", 0.7662, 0.3603, 0.7716], ["O", 0.2106, 0.1815, 0.6899], ["O", 0.3221, 0.1753, 0.641], ["O", 0.1383, 0.625, 0.9182], ["O", 0.1625, 0.9629, 0.8453], ["Ga", 0.1696, 0.8962, 0.8873], ["O", 0.1844, 0.3518, 0.641], ["O", 0.6651, 0.3048, 0.8566], ["O", 0.4597, 0.4799, 0.7435], ["Ga", 0.3502, 0.3421, 0.6678], ["O", 0.991, 0.0251, 0.9615], ["O", 0.9828, 0.4909, 0.9648], ["Nb", 0.4314, 0.3548, 0.7803]]}, "structure_after_r2scan": {"lattice_angstrom": [[9.228, 5.328, 0.0], [-9.228, 5.328, 0.0], [0.0, 0.0, 45.362]], "sites_fractional": [["Si", 0.9994, 0.4959, 0.604], ["Si", 0.1678, 0.836, 0.6049], ["Si", 0.0025, 0.0008, 0.6042], ["Si", 0.1692, 0.3349, 0.6047], ["Si", 0.3335, 0.6687, 0.604], ["Si", 0.3341, 0.1683, 0.6046], ["Si", 0.4995, 0.5014, 0.6031], ["Si", 0.6674, 0.8348, 0.6056], ["Si", 0.4984, 0.9979, 0.6046], ["Si", 0.6685, 0.3332, 0.6026], ["Si", 0.8325, 0.6653, 0.6045], ["Si", 0.8317, 0.1643, 0.6044], ["C", 0.1651, 0.6668, 0.5912], ["C", 0.3338, 0.0013, 0.5908], ["C", 0.1681, 0.1686, 0.5905], ["C", 0.3333, 0.5017, 0.5903], ["C", 0.5004, 0.8332, 0.5904], ["C", 0.501, 0.3341, 0.5906], ["C", 0.6669, 0.668, 0.5907], ["C", 0.8347, 0.9999, 0.591], ["C", 0.6654, 0.1648, 0.5903], ["C", 0.8353, 0.5002, 0.5901], ["C", 0.0001, 0.8325, 0.591], ["C", 0.0004, 0.3307, 0.5907], ["Si", 0.166, 0.6668, 0.549], ["Si", 0.3334, 0.0003, 0.5489], ["Si", 0.1667, 0.1671, 0.5489], ["Si", 0.3333, 0.5005, 0.5486], ["Si", 0.5001, 0.8331, 0.5489], ["Si", 0.5, 0.333, 0.5486], ["Si", 0.6666, 0.6673, 0.5489], ["Si", 0.8336, 1.0, 0.5491], ["Si", 0.6661, 0.1659, 0.5487], ["Si", 0.834, 0.5002, 0.5486], ["Si", 0.0, 0.8329, 0.549], ["Si", 1.0, 0.3323, 0.5488], ["C", 0.1667, 0.5, 0.5349], ["C", 0.3333, 0.8333, 0.5349], ["C", 0.1667, 1.0, 0.5349], ["C", 0.3333, 0.3333, 0.5349], ["C", 0.5, 0.6667, 0.5349], ["C", 0.5, 0.1667, 0.5349], ["C", 0.6667, 0.5, 0.5349], ["C", 0.8333, 0.8333, 0.5349], ["C", 0.6667, 1.0, 0.5349], ["C", 0.8333, 0.3333, 0.5349], ["C", 0.0, 0.6667, 0.5349], ["C", 0.0, 0.1667, 0.5349], ["Si", 0.1667, 0.5, 0.4931], ["Si", 0.3333, 0.8333, 0.4931], ["Si", 0.1667, 1.0, 0.4931], ["Si", 0.3333, 0.3333, 0.4931], ["Si", 0.5, 0.6667, 0.4931], ["Si", 0.5, 0.1667, 0.4931], ["Si", 0.6667, 0.5, 0.4931], ["Si", 0.8333, 0.8333, 0.4931], ["Si", 0.6667, 1.0, 0.4931], ["Si", 0.8333, 0.3333, 0.4931], ["Si", 0.0, 0.6667, 0.4931], ["Si", 0.0, 0.1667, 0.4931], ["C", 0.1667, 0.6667, 0.4792], ["C", 0.3333, 0.0, 0.4792], ["C", 0.1667, 0.1667, 0.4792], ["C", 0.3333, 0.5, 0.4792], ["C", 0.5, 0.8333, 0.4792], ["C", 0.5, 0.3333, 0.4792], ["C", 0.6667, 0.6667, 0.4792], ["C", 0.8333, 0.0, 0.4792], ["C", 0.6667, 0.1667, 0.4792], ["C", 0.8333, 0.5, 0.4792], ["C", 0.0, 0.8333, 0.4792], ["C", 0.0, 0.3333, 0.4792], ["Si", 0.1667, 0.6667, 0.4376], ["Si", 0.3333, 0.0, 0.4376], ["Si", 0.1667, 0.1667, 0.4376], ["Si", 0.3333, 0.5, 0.4376], ["Si", 0.5, 0.8333, 0.4376], ["Si", 0.5, 0.3333, 0.4376], ["Si", 0.6667, 0.6667, 0.4376], ["Si", 0.8333, 0.0, 0.4376], ["Si", 0.6667, 0.1667, 0.4376], ["Si", 0.8333, 0.5, 0.4376], ["Si", 0.0, 0.8333, 0.4376], ["Si", 0.0, 0.3333, 0.4376], ["C", 1.0, 0.5, 0.4239], ["C", 0.1667, 0.8333, 0.4239], ["C", 0.0, 0.0, 0.4239], ["C", 0.1667, 0.3333, 0.4239], ["C", 0.3333, 0.6667, 0.4239], ["C", 0.3333, 0.1667, 0.4239], ["C", 0.5, 0.5, 0.4239], ["C", 0.6667, 0.8333, 0.4239], ["C", 0.5, 1.0, 0.4239], ["C", 0.6667, 0.3333, 0.4239], ["C", 0.8333, 0.6667, 0.4239], ["C", 0.8333, 0.1667, 0.4239], ["Si", 1.0, 0.5, 0.3821], ["Si", 0.1667, 0.8333, 0.3821], ["Si", 0.0, 0.0, 0.3821], ["Si", 0.1667, 0.3333, 0.3821], ["Si", 0.3333, 0.6667, 0.3821], ["Si", 0.3333, 0.1667, 0.3821], ["Si", 0.5, 0.5, 0.3821], ["Si", 0.6667, 0.8333, 0.3821], ["Si", 0.5, 1.0, 0.3821], ["Si", 0.6667, 0.3333, 0.3821], ["Si", 0.8333, 0.6667, 0.3821], ["Si", 0.8333, 0.1667, 0.3821], ["C", 0.1667, 0.6667, 0.3682], ["C", 0.3333, 0.0, 0.3682], ["C", 0.1667, 0.1667, 0.3682], ["C", 0.3333, 0.5, 0.3682], ["C", 0.5, 0.8333, 0.3682], ["C", 0.5, 0.3333, 0.3682], ["C", 0.6667, 0.6667, 0.3682], ["C", 0.8333, 0.0, 0.3682], ["C", 0.6667, 0.1667, 0.3682], ["C", 0.8333, 0.5, 0.3682], ["C", 0.0, 0.8333, 0.3682], ["C", 0.0, 0.3333, 0.3682], ["H", 0.1667, 0.6667, 0.3446], ["H", 0.3333, 0.0, 0.3446], ["H", 0.1667, 0.1667, 0.3446], ["H", 0.3333, 0.5, 0.3446], ["H", 0.5, 0.8333, 0.3446], ["H", 0.5, 0.3333, 0.3446], ["H", 0.6667, 0.6667, 0.3446], ["H", 0.8333, 0.0, 0.3446], ["H", 0.6667, 0.1667, 0.3446], ["H", 0.8333, 0.5, 0.3446], ["H", 0.0, 0.8333, 0.3446], ["H", 0.0, 0.3333, 0.3446], ["Si", 0.998, 0.4983, 0.0012], ["Si", 0.1646, 0.8315, 0.9997], ["Si", 0.9993, 0.0032, 0.9985], ["Si", 0.1685, 0.3325, 0.0004], ["Si", 0.3349, 0.6654, 0.9999], ["Si", 0.3303, 0.1668, 0.0009], ["Si", 0.5021, 0.502, 0.0012], ["Si", 0.6657, 0.832, 0.9991], ["Si", 0.495, 0.9969, 0.999], ["Si", 0.6633, 0.3308, 0.0004], ["Si", 0.8379, 0.6659, 0.9979], ["Si", 0.8301, 0.166, 0.9994], ["C", 0.1664, 0.6659, 0.0133], ["C", 0.3307, 0.9993, 0.0137], ["C", 0.1646, 0.1656, 0.0142], ["C", 0.3334, 0.4994, 0.0142], ["C", 0.5, 0.8332, 0.0134], ["C", 0.4981, 0.3325, 0.0138], ["C", 0.6706, 0.6681, 0.0131], ["C", 0.8322, 0.0005, 0.0128], ["C", 0.6639, 0.1635, 0.0135], ["C", 0.8315, 0.4984, 0.0142], ["C", 0.0003, 0.8361, 0.0126], ["C", 0.9993, 0.3312, 0.0132], ["Si", 0.1666, 0.6668, 0.0553], ["Si", 0.3326, 0.9996, 0.0554], ["Si", 0.1659, 0.1659, 0.0556], ["Si", 0.3333, 0.4999, 0.0556], ["Si", 0.5003, 0.8335, 0.0551], ["Si", 0.4997, 0.3331, 0.0555], ["Si", 0.668, 0.6672, 0.055], ["Si", 0.833, 0.0001, 0.055], ["Si", 0.6662, 0.1656, 0.0552], ["Si", 0.8326, 0.4999, 0.0554], ["Si", 0.0, 0.8341, 0.0548], ["Si", 0.9995, 0.3325, 0.0553], ["C", 0.1667, 0.5, 0.0693], ["C", 0.3333, 0.8333, 0.0693], ["C", 0.1667, 1.0, 0.0693], ["C", 0.3333, 0.3333, 0.0693], ["C", 0.5, 0.6667, 0.0693], ["C", 0.5, 0.1667, 0.0693], ["C", 0.6667, 0.5, 0.0693], ["C", 0.8333, 0.8333, 0.0693], ["C", 0.6667, 1.0, 0.0693], ["C", 0.8333, 0.3333, 0.0693], ["C", 0.0, 0.6667, 0.0693], ["C", 0.0, 0.1667, 0.0693], ["Si", 0.1667, 0.5, 0.111], ["Si", 0.3333, 0.8333, 0.111], ["Si", 0.1667, 1.0, 0.111], ["Si", 0.3333, 0.3333, 0.111], ["Si", 0.5, 0.6667, 0.111], ["Si", 0.5, 0.1667, 0.111], ["Si", 0.6667, 0.5, 0.111], ["Si", 0.8333, 0.8333, 0.111], ["Si", 0.6667, 1.0, 0.111], ["Si", 0.8333, 0.3333, 0.111], ["Si", 0.0, 0.6667, 0.111], ["Si", 0.0, 0.1667, 0.111], ["C", 0.1667, 0.6667, 0.1249], ["C", 0.3333, 0.0, 0.1249], ["C", 0.1667, 0.1667, 0.1249], ["C", 0.3333, 0.5, 0.1249], ["C", 0.5, 0.8333, 0.1249], ["C", 0.5, 0.3333, 0.1249], ["C", 0.6667, 0.6667, 0.1249], ["C", 0.8333, 0.0, 0.1249], ["C", 0.6667, 0.1667, 0.1249], ["C", 0.8333, 0.5, 0.1249], ["C", 0.0, 0.8333, 0.1249], ["C", 0.0, 0.3333, 0.1249], ["Si", 0.1667, 0.6667, 0.1665], ["Si", 0.3333, 0.0, 0.1665], ["Si", 0.1667, 0.1667, 0.1665], ["Si", 0.3333, 0.5, 0.1665], ["Si", 0.5, 0.8333, 0.1665], ["Si", 0.5, 0.3333, 0.1665], ["Si", 0.6667, 0.6667, 0.1665], ["Si", 0.8333, 0.0, 0.1665], ["Si", 0.6667, 0.1667, 0.1665], ["Si", 0.8333, 0.5, 0.1665], ["Si", 0.0, 0.8333, 0.1665], ["Si", 0.0, 0.3333, 0.1665], ["C", 1.0, 0.5, 0.1803], ["C", 0.1667, 0.8333, 0.1803], ["C", 0.0, 0.0, 0.1803], ["C", 0.1667, 0.3333, 0.1803], ["C", 0.3333, 0.6667, 0.1803], ["C", 0.3333, 0.1667, 0.1803], ["C", 0.5, 0.5, 0.1803], ["C", 0.6667, 0.8333, 0.1803], ["C", 0.5, 1.0, 0.1803], ["C", 0.6667, 0.3333, 0.1803], ["C", 0.8333, 0.6667, 0.1803], ["C", 0.8333, 0.1667, 0.1803], ["Si", 1.0, 0.5, 0.222], ["Si", 0.1667, 0.8333, 0.222], ["Si", 0.0, 0.0, 0.222], ["Si", 0.1667, 0.3333, 0.222], ["Si", 0.3333, 0.6667, 0.222], ["Si", 0.3333, 0.1667, 0.222], ["Si", 0.5, 0.5, 0.222], ["Si", 0.6667, 0.8333, 0.222], ["Si", 0.5, 1.0, 0.222], ["Si", 0.6667, 0.3333, 0.222], ["Si", 0.8333, 0.6667, 0.222], ["Si", 0.8333, 0.1667, 0.222], ["C", 0.1667, 0.6667, 0.2359], ["C", 0.3333, 0.0, 0.2359], ["C", 0.1667, 0.1667, 0.2359], ["C", 0.3333, 0.5, 0.2359], ["C", 0.5, 0.8333, 0.2359], ["C", 0.5, 0.3333, 0.2359], ["C", 0.6667, 0.6667, 0.2359], ["C", 0.8333, 0.0, 0.2359], ["C", 0.6667, 0.1667, 0.2359], ["C", 0.8333, 0.5, 0.2359], ["C", 0.0, 0.8333, 0.2359], ["C", 0.0, 0.3333, 0.2359], ["H", 0.1667, 0.6667, 0.2595], ["H", 0.3333, 0.0, 0.2595], ["H", 0.1667, 0.1667, 0.2595], ["H", 0.3333, 0.5, 0.2595], ["H", 0.5, 0.8333, 0.2595], ["H", 0.5, 0.3333, 0.2595], ["H", 0.6667, 0.6667, 0.2595], ["H", 0.8333, 0.0, 0.2595], ["H", 0.6667, 0.1667, 0.2595], ["H", 0.8333, 0.5, 0.2595], ["H", 0.0, 0.8333, 0.2595], ["H", 0.0, 0.3333, 0.2595], ["O", 0.6532, 0.0731, 0.747], ["Ga", 0.2002, 0.5021, 0.6645], ["O", 0.1724, 0.6301, 0.6877], ["Ga", 0.2736, 0.6906, 0.7739], ["O", 0.3726, 0.8787, 0.7512], ["O", 0.3736, 0.3676, 0.8155], ["O", 0.6827, 0.889, 0.7967], ["O", 0.0535, 0.6985, 0.7386], ["O", 0.7665, 0.9715, 0.7024], ["O", 0.2435, 0.4868, 0.865], ["O", 0.9941, 0.4701, 0.6405], ["O", 0.2053, 0.0568, 0.9134], ["O", 0.0025, 0.0666, 0.7994], ["O", 0.3154, 0.1595, 0.9641], ["Ga", 0.0022, 0.7752, 0.7709], ["O", 0.2178, 0.5583, 0.7432], ["O", 0.5721, 0.7532, 0.8552], ["Ga", 0.3182, 0.8202, 0.6663], ["O", 0.6698, 0.8428, 0.6414], ["Ga", 0.8326, 0.0714, 0.808], ["O", 0.847, 0.4675, 0.9172], ["O", 0.0557, 0.3633, 0.8156], ["O", 0.9721, 0.4963, 0.8626], ["O", 0.351, 0.3818, 0.9152], ["O", 0.3397, 0.9161, 0.9122], ["Ga", 0.7738, 0.6026, 0.8189], ["Ga", 0.8285, 0.8405, 0.712], ["O", 0.6608, 0.3983, 0.753], ["O", 0.6258, 0.5759, 0.7939], ["Nb", 0.8575, 0.1788, 0.7193], ["O", 0.8146, 0.1603, 0.6408], ["O", 0.673, 0.8379, 0.9628], ["Ga", 0.0982, 0.1034, 0.7627], ["O", 0.5103, 0.5098, 0.9654], ["O", 0.7514, 0.1946, 0.7972], ["O", 0.496, 0.4987, 0.6397], ["Nb", 0.4921, 0.5751, 0.9281], ["O", 0.002, 0.7487, 0.9011], ["O", 0.3727, 0.6475, 0.8008], ["Ga", 0.6641, 0.5682, 0.6623], ["O", 0.0375, 0.2016, 0.9097], ["O", 0.486, 0.8591, 0.6888], ["O", 0.4939, 0.984, 0.6409], ["O", 0.6627, 0.6383, 0.9082], ["O", 0.4437, 0.7009, 0.9112], ["O", 0.1822, 0.8529, 0.6416], ["Nb", 0.2058, 0.3613, 0.8344], ["Ga", 0.5346, 0.9012, 0.727], ["Ga", 0.7198, 0.7772, 0.8778], ["O", 0.4818, 0.1939, 0.7866], ["O", 0.8248, 0.6561, 0.6403], ["Ga", 0.8212, 0.9917, 0.9435], ["O", 0.2751, 0.2606, 0.7631], ["O", 0.707, 0.1649, 0.6894], ["O", 0.891, 0.9164, 0.858], ["O", 0.6876, 0.3413, 0.6392], ["O", 0.3453, 0.6588, 0.9643], ["O", 0.7872, 0.9556, 0.9041], ["Ga", 0.8618, 0.5696, 0.8843], ["O", 0.3321, 0.4812, 0.6895], ["Ga", 0.9999, 0.6528, 0.9391], ["O", 0.4695, 0.9865, 0.9633], ["Ga", 0.6611, 0.7368, 0.7711], ["Ga", 0.6313, 0.4761, 0.7197], ["O", 0.1769, 0.3216, 0.9644], ["Nb", 0.8232, 0.3407, 0.6658], ["O", 0.9125, 0.3634, 0.7435], ["O", 0.1682, 0.8272, 0.9625], ["O", 0.8374, 0.1425, 0.8467], ["O", 0.2765, 0.9396, 0.693], ["O", 0.6588, 0.3191, 0.9647], ["O", 0.9854, 0.3157, 0.6923], ["Ga", 0.258, 0.8527, 0.8262], ["Ga", 0.0277, 0.9589, 0.8302], ["O", 0.8258, 0.1681, 0.9612], ["Ga", 0.3221, 0.0098, 0.9446], ["Ga", 0.334, 0.759, 0.9324], ["Ga", 0.1635, 0.5905, 0.8791], ["O", 0.0224, 0.0041, 0.6401], ["O", 0.8285, 0.4651, 0.8064], ["Ga", 0.5146, 0.7939, 0.8225], ["O", 0.8351, 0.7911, 0.7518], ["O", 0.9694, 0.1245, 0.7408], ["Ga", 0.5429, 0.0599, 0.7818], ["O", 0.1436, 0.9603, 0.7577], ["O", 0.7612, 0.6137, 0.8582], ["Nb", 0.843, 0.332, 0.8379], ["O", 0.1557, 0.7455, 0.7938], ["O", 0.1118, 0.1816, 0.8528], ["O", 0.5343, 0.7389, 0.7422], ["O", 0.0062, 0.8992, 0.6969], ["Ga", 0.3763, 0.5544, 0.7269], ["O", 0.9302, 0.7797, 0.8075], ["O", 0.3213, 0.6697, 0.6405], ["Ga", 0.2191, 0.883, 0.7303], ["Ga", 0.0425, 0.5369, 0.7189], ["Nb", 0.1896, 0.2143, 0.9316], ["Ga", 0.6507, 0.9805, 0.6636], ["Ga", 0.8192, 0.341, 0.9469], ["O", 0.8573, 0.4738, 0.6953], ["Ga", 0.9316, 0.0885, 0.8774], ["O", 0.7052, 0.6545, 0.6993], ["O", 0.8625, 0.6683, 0.9627], ["O", 0.5503, 0.3899, 0.6844], ["Nb", 0.1509, 0.0064, 0.6699], ["O", 0.2408, 0.769, 0.862], ["O", 0.4554, 0.9362, 0.8141], ["Ga", 0.7886, 0.358, 0.7715], ["O", 0.2243, 0.1781, 0.69], ["O", 0.3295, 0.1739, 0.6409], ["O", 0.1504, 0.621, 0.9182], ["O", 0.1885, 0.9621, 0.8454], ["Ga", 0.1859, 0.8933, 0.8872], ["O", 0.1872, 0.3499, 0.6412], ["O", 0.6913, 0.2993, 0.8571], ["O", 0.486, 0.4805, 0.7432], ["Ga", 0.3617, 0.3379, 0.6678], ["O", 0.9965, 0.0254, 0.9616], ["O", 0.9879, 0.4906, 0.9649], ["Nb", 0.4578, 0.3545, 0.7795]]}, "definitions": "The barrier for holes is the channel's valence edge less the insulator's, and that for electrons is the insulator's conduction edge less the channel's. By our own rule, the glass's valence edge passes over one filled level for every 20 anions, which in oxides usually puts it 0.2 to 0.7 eV under the highest, and with nitrogen can put it further. Its conduction edge passes over up to as many empty levels that are spread over fewer than ten atoms.", "run_times": ["r²SCAN and HSE06 on the channel's crystal (8 atoms): 8 s on 16 vCPUs (Intel Xeon).", "melt, quench and vibrations of the glass with PET-MAD, 6 runs (119 atoms): 2,538 to 2,994 s each on 4 vCPUs (AMD EPYC).", "r²SCAN relaxation of the glass in the DFT code, 6 runs (119 atoms): 226 to 784 s each on 16 vCPUs (AMD EPYC).", "levels of the glass in the DFT code, once with HSE06 and twice with dielectric-dependent PBE0, 6 runs (119 atoms): 378 to 863 s each on 16 vCPUs (AMD EPYC, Intel Xeon).", "melt and quench of the insulator on the channel with PET-MAD, 10 runs (288 atoms): 868 to 2,903 s each on 16 vCPUs (AMD EPYC, Intel Xeon).", "r²SCAN relaxation of the stack in the DFT code, 10 runs (384 atoms): 240 to 805 s each on 16 vCPUs (AMD EPYC, Intel Xeon)."]}